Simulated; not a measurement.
{"formula": "Mo2CrIr5", "space_group": "Amm2", "property": "electric field gradients and quadrupole couplings", "method": {"name": "r²SCAN", "program": "our DFT code", "known_error": "In our tests on 74 crystals, none a known magnet or with a U, 83 quadrupole couplings lay typically 10% from the measured ones, but small ones can be far off, and in four salts with nearly degenerate d orbitals Fe's Mössbauer splittings were mostly 1.6 to 3 times too large."}, "notes": ["The gradients are for atoms at rest. Vzz is the tensor's principal value of largest size. A coupling is the size of eQVzz/h, for the isotope's tabulated quadrupole moment Q (Stone, IAEA, INDC(NDS)-0833, 2021). A site's number counts its element's sites in the structure's order. The gradients are calculated with harder PAW data than usual, which can change the gradients at elements other than Ir by about a tenth.", "Spin–orbit coupling is left out, which can move the gradients at and beside Ir. In our tests it moved some heavy elements' by next to nothing, and Bi's in Bi₂Se₃ by over half.", "The gradients are those of the magnetic state, whose order, uneven filling of the orbitals or slight distortion can give a site a gradient or an asymmetry that the structure's symmetry forbids. Where it makes a site's atoms differ, the largest is given. An NQR line leaves out the hyperfine field of that order, which would split it.", "The remaining notes are on the crystal's structure and ground state.", "r²SCAN puts the magnetic metals Cr, Fe and Co too low in energy beside many of their compounds, so one that has been made can seem unstable, most of all where that element is among its competing phases.", "r²SCAN can give a metal moments that are too large, or that the real one lacks, and can choose the wrong order."], "caution": "Some of these results are doubtful; see the notes after them.", "structure": {"cell": {"a": 4.372, "b": 5.466, "c": 9.54}, "sites": [["Mo", "2a", 0, 0, 0], ["Mo", "2a", 0, 0, 0.4991], ["Cr", "2b", 0.5, 0, 0.1713], ["Ir", "2b", 0.5, 0, 0.6649], ["Ir", "4d", 0, 0.2487, 0.2427], ["Ir", "4e", 0.5, 0.2504, 0.9132]], "relaxed_in": "r²SCAN", "starting_structure": "a calculated one, made by putting other elements into a structure from the Materials Project or the Crystallography Open Database and relaxing it with the learned potential PET-OMat"}, "values": {"sites": {"Mo1": {"Vzz_1e21_V_per_m2": 3.87, "asymmetry": 0.67, "isotope": "95Mo", "quadrupole_coupling_size_MHz": 2.06, "highest_NQR_line_MHz": 0.575}, "Mo2": {"Vzz_1e21_V_per_m2": 2.03, "asymmetry": 0.23, "isotope": "95Mo", "quadrupole_coupling_size_MHz": 1.08, "highest_NQR_line_MHz": 0.32}, "Cr": {"Vzz_1e21_V_per_m2": -1.6, "asymmetry": 0.78, "isotope": "53Cr", "quadrupole_coupling_size_MHz": 5.79, "highest_NQR_line_MHz": 3.18}}}, "ground_state": {"method": "r²SCAN", "program": "our DFT code", "energy_above_hull_meV_per_atom": 47, "magnetic_order": "antiferromagnetic"}, "notes_on_the_results": {"notes": ["At Ir2, a coarser mesh of k-points changes the gradient by 17%.", "By Löwdin's projections, Ir1's d orbitals hold 7.84 electrons, and dxy + dx²−y² − (dxz + dyz)/2 − dz² is +0.06, with z along the axis of Vzz; Ir2's d orbitals hold 7.87 electrons, and dxy + dx²−y² − (dxz + dyz)/2 − dz² is −0.03, with z along the axis of Vzz; Ir3's d orbitals hold 7.86 electrons, and dxy + dx²−y² − (dxz + dyz)/2 − dz² is +0.01, with z along the axis of Vzz. These counts move charge from anions to cations, so they compare only between sites with like neighbours, and to about 0.03 electron. A positive imbalance makes Vzz more positive, but uneven p orbitals, which aren't counted, often outweigh it.", "The gradient at Ir1, Ir2 and Ir3 is less sure than the known error says. In our repeats of gradients over 0.3 × 10²¹ V/m² that passed our other checks, our DFT code's and VASP's sizes differed by over a quarter at 17 of 48 sites of Ni and 12 of 44 of Ir, against 4% of all others.", "At Mo1, Mo2 and Cr, a coarser mesh of k-points may change the gradient by up to a quarter, or by 0.04 × 10²¹ V/m² where it is small."]}, "run_times": {"this_property": ["Our DFT code, r²SCAN single point with electric field gradients, 2 runs (16 atoms, spin-polarised, 800 eV cutoff): 5.2 min (480 k-points) and 18 min (1,008 k-points) on 16 vCPUs (AMD EPYC).", "Our DFT code, r²SCAN single point (16 atoms, 480 k-points, spin-polarised): 64 s on 16 vCPUs (AMD EPYC).", "Together these used 6.6 vCPU-hours."]}}